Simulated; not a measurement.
{"formula": "TaB2", "space_group": "P6/mmm", "property": "dilute substitutional solute", "of": {"solute": "Cu"}, "method": {"name": "r²SCAN supercell, relaxed in a fixed cell and corrected for its strain", "program": "dft", "known_error": "In pure non-magnetic metals, plain r²SCAN missed 22 measured heats of solution by 0.13 eV on average and up to 0.5, 32 changes of volume by 0.6 Å³ and up to 3.8, with transition metals' the worst, and 18 bindings with a vacancy by 0.07 eV and up to 0.2, and all three heats at saturation were 0.3 to 0.7 eV too high; no compound was checked."}, "notes": ["One atom of Cu took the place of one of B or Ta in a supercell of 81 atoms that repeats every 9.3 Å, and the atoms were relaxed in the fixed cell. Each of two unlike sites was calculated.", "No site between the atoms was calculated. Each relaxation kept its starting symmetry, so a lower form with less would have been missed. Zero-point motion and the entropy of vibrations are left out.", "Only the kinds of vacancy beside the solute were calculated, and the host's commonest may be another.", "The values leave out spin–orbit coupling."], "caution": "Some of these results are doubtful; see the notes after them.", "structure": {"cell": {"a": 3.09, "c": 3.306}, "sites": [["Ta", "1a", 0, 0, 0], ["B", "2d", "1/3", "2/3", 0.5]], "relaxed_in": "r²SCAN", "starting_structure": "a measured one from the Crystallography Open Database"}, "values": {"replaces": "B", "heat_of_solution_from_its_element_eV": 0.5, "chemical_potential_of_the_replaced_atom_for_that_heat_from_its_element_eV": -0.46, "heat_of_solution_at_saturation_eV": 0.5, "change_of_volume_Å3_per_solute_atom": 7.6, "strongest_binding_with_a_neighbouring_vacancy_eV": -0.24, "that_vacancy_is_of": "B"}, "ground_state": {"method": "r²SCAN", "program": "dft", "energy_above_hull_meV_per_atom": 65, "magnetic_order": "none"}, "notes_on_the_results": {"notes": ["Its heat of solution on B is 0.50 eV, counted from fcc Cu (space group Fm-3m). That is for the growth of the host that favours the solute most, with a chemical potential, counted from the element at 0 K, of −0.46 eV for B, in equilibrium with solid Ta₃B₄ from the Materials Project. It would be 0.79 eV on Ta, in the growth that favours each. None of the compounds of Cu that were calculated would form first in that growth, so the heat at saturation is the same. The higher that is, the less dissolves. The host lies 65 meV per atom above its competing phases, which set the chemical potentials. Its own atoms' are on average that much higher, and one element's may be several times that, which would shift the heats.", "Relaxing moves the nearest atoms: 3 B by 0.14 Å outwards on average. By the cell's stress and the host's bulk modulus, each atom of Cu would swell the crystal by 7.6 Å³, or 83% of a mean atom's volume. For the fixed cell's strain, 0.05 eV has been taken off its energy there. For so large a misfit, larger cells changed the heats by up to 0.2 eV in our tests. The Cu has next to no moment.", "Its binding energy with a vacancy of B at 1.78 Å is −0.24 eV, so they repel. There the Cu, which is on B, moves 0.18 Å towards the empty site. That is counted from the solute and the vacancy in cells of their own, with every cell corrected for its strain."]}, "run_times": {"this_property": ["Choice of a supercell: 3 s on 16 vCPUs (AMD EPYC).", "r²SCAN single point, 3 runs (3 atoms, 7,938 k-points): 9 to 10 s each on 4 vCPUs, summing to 29 s.", "r²SCAN single point, 9 runs: from 30 s (81 atoms, 3×3×3 k-mesh, spin-polarised) to 3.6 min (80 atoms, 294 k-points) on 16 vCPUs (AMD EPYC), summing to 12 min.", "r²SCAN relaxation in a fixed cell, 8 runs (3×3×3 k-mesh): from 21 s (81 atoms, 5 steps) to 42 s (80 atoms, 5 steps) on 16 vCPUs (AMD EPYC), summing to 4.0 min.", "Together these used 4.4 vCPU-hours.", "Its runs, timed or not, include those on the perfect crystal, but not any shared ones behind its elements' energies and its competing phases."]}}